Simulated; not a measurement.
{"formula": "Ti3Rh2In3", "space_group": "P-62m", "property": "surface energy and work function", "of": {"face": "(0 0 0 1)", "terminations": ["Rh2In3, with 3 Ti at 1.54 Å beneath it as cut", "3 Ti, with Rh2In3 at 1.54 Å beneath it as cut"]}, "method": {"name": "r²SCAN on a slab", "program": "dft", "known_error": "In our r²SCAN tests, work functions were 0.2 eV too low on average and up to 0.7 (37 faces of 16 crystals), and five elements' mean surface energies within 21% of measurement; compounds' are untested."}, "notes": ["The surface stress is rough: in our test on one face of a metal, it went from 0.8 to 1.9 N/m with the mesh and the thickness.", "The slab's two sides differ, so its energy and stress are their means, and any pair of numbers is in the order of the terminations.", "The slab is bare and stoichiometric. A learned potential (PET-OMat) chose its cut and starting positions, from which r²SCAN relaxed it, with its middle held. A reconstruction may have been missed, and no other thickness was tried."], "values": {"mean_surface_energy_J_per_m2": 1.76, "work_function_eV": [4.25, 2.99], "mean_tensile_surface_stress_averaged_over_directions_N_per_m": 0.5, "outer_atoms_move_out_from_slab_middle_A": [{"Rh": -0.22, "In": 0.14}, {"Ti": -0.27}]}, "structure": {"cell": {"a": 7.276, "c": 3.069}, "sites": [["Ti", "3f", 0.4189, 0, 0], ["Rh", "2d", "1/3", "2/3", 0.5], ["In", "3g", 0.7635, 0, 0.5]], "relaxed_in": "r²SCAN", "starting_structure": "a calculated one from the Materials Project", "slab": {"atoms": 32, "thickness_A": 12.3, "surface_cell": {"a": 7.28, "b": 7.28, "gamma": 120.0}}}, "ground_state": {"method": "r²SCAN", "program": "dft", "energy_above_hull_meV_per_atom": 0, "magnetic_order": "none"}, "notes_on_the_results": {"notes": ["The cut breaks 19.6 Ti–In (2.94 to 3.06 Å), 13.1 Ti–Rh (2.67 Å), 6.5 In–In (3.07 Å), 6.5 Ti–Ti (3.07 Å) and 4.4 Rh–Rh (3.07 Å) bonds per nm², for the two new faces together.", "Another cut of this face gives 1.71 J/m²."]}, "run_times": {"this_property": ["The learned potential PET-OMat, first guess at the structure, which DFT may not use (8 atoms): 9 s on 4 vCPUs (Intel Xeon).", "The learned potential PET-OMat, screening and relaxations of candidate slabs, 3 runs (at most 112 atoms): from 39 s (1 face) to 3.2 min (8 faces) on 16 vCPUs (AMD EPYC), summing to 4.6 min.", "r²SCAN relaxation in a fixed cell, 3 runs (cell with vacuum): from 57 s (24 atoms, 36 k-points, 4 steps) to 2.8 min (32 atoms, 36 k-points, 5 steps) on 4 vCPUs (Intel Xeon 6975P-C), summing to 5.5 min.", "r²SCAN single point, 6 runs: from 58 s (8 atoms, 1,584 k-points) to 4.0 min (24 atoms, 90 k-points, cell with vacuum) on 4 vCPUs, summing to 13 min.", "r²SCAN relaxation in a fixed cell, 2 runs (cell with vacuum): 28 s (32 atoms, 25 k-points, 4 steps) and 2.2 min (64 atoms, 15 k-points, 5 steps) on 16 vCPUs (AMD EPYC).", "r²SCAN single point, 3 runs: from 30 s (32 atoms, 64 k-points, cell with vacuum) to 2.8 min (64 atoms, 40 k-points, cell with vacuum) on 16 vCPUs (AMD EPYC), summing to 4.2 min.", "r²SCAN single point (8 atoms, 1,408 k-points): 31 s on 4 vCPUs (AMD EPYC).", "Together these used 4.4 vCPU-hours.", "These runs were for 5 cuts of its faces together."]}}